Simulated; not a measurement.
{"formula": "Ca2V2O7", "space_group": "C2/m", "property": "vacancy", "of": {"defect": "Ca vacancy", "charge": 0}, "method": {"name": "r²SCAN supercell, relaxed in a fixed cell", "program": "dft", "known_error": "In 25 pure metals the vacancy's energy was 0.3 eV from the measured one on average and up to 1.1 eV off, and five vacancies other than O's in compounds with a gap were 0.2 to 1.1 eV too low; no alloy or metallic compound was checked, and of magnetic compounds only two oxides, whose O vacancies were 0.3 and 0.9 eV too high."}, "notes": ["Only the neutral defect was calculated, though in a crystal with a gap a charged one may cost less.", "The remaining notes are on the crystal's structure and ground state.", "In our tests on thirteen oxides of pentavalent V, the gap in r²SCAN was from 13% narrower than the measured one to 30% wider, and more often wider."], "caution": "Some of these results are doubtful; see the notes after them.", "structure": {"cell": {"a": 7.221, "b": 9.262, "c": 4.951, "beta": 102.31}, "sites": [["Ca", "4g", 0, 0.3054, 0], ["V", "4i", 0.225, 0, 0.4105], ["O", "2c", 0, 0, 0.5], ["O", "4i", 0.3864, 0, 0.7123], ["O", "8j", 0.2408, 0.1503, 0.2227]], "relaxed_in": "r²SCAN", "starting_structure": "a calculated one from the Alexandria database"}, "values": {"formation_energy_with_its_atom_put_in_its_element_eV": null, "element_as": null, "change_of_net_moment_muB": null}, "ground_state": {"method": "r²SCAN", "program": "dft", "energy_above_hull_meV_per_atom": 0, "magnetic_order": "none"}, "notes_on_the_results": {"notes": ["Those differ slightly, which adds to the error of any difference between the runs, and can by itself fail a check.", "Its energy isn't settled. Of the 50 atoms over 5.0 Å away, it moves 4 by more than the 0.5 Å that is allowed. The largest such move is O's 1.16 Å, so the supercell may be too small for it, or the crystal unstable. In a supercell of 88 atoms that repeats every 10.9 Å, the calculation gave 11.10 eV for the vacancy, against fcc Ca (space group Fm-3m). A lone vacancy's energy in this crystal may be very different, so nothing here counts as a value. A learned potential (PET-OMat) gave DFT its first guess. Four further starting structures for DFT had a new bond between two of the vacancy's anions. One of those gave the lowest form."]}, "run_times": {"this_property": ["The learned potential PET-OMat, relaxations of a supercell with a vacancy (87 atoms, 1 defect position): 3.6 min on 16 vCPUs (AMD EPYC).", "r²SCAN relaxation in a fixed cell, 9 runs (4 k-points): from 33 s (87 atoms, 7 steps) to 2.0 min (87 atoms, spin-polarised, 12 steps) on 16 vCPUs (AMD EPYC), summing to 8.4 min.", "r²SCAN single point, 16 runs (87 atoms): from 26 s (4 k-points, spin-polarised) to 60 s (18 k-points) on 16 vCPUs, summing to 9.8 min.", "r²SCAN single point, 2 runs (11 atoms): 7 s (32 k-points) and 11 s (144 k-points) on 4 vCPUs (AMD EPYC).", "r²SCAN single point, 4 runs (87 atoms, 4 k-points, spin-polarised): 1.8 to 1.9 min each on 16 vCPUs (AMD EPYC), summing to 7.5 min.", "Together these used 7.8 vCPU-hours.", "Its runs, timed or not, include those on the perfect crystal, but not any shared ones behind its element's energy."]}}